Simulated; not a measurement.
{"formula": "AgSnTeO6", "space_group": "C2/c", "property": "Mössbauer parameters", "of": {"nucleus": "119Sn"}, "method": {"name": "r²SCAN", "program": "dft", "known_error": "In our tests its isomer shifts missed 27 measured ones by 0.12 mm/s on average, and its splittings were typically a quarter off, and too large for tin(II)."}, "notes": ["The parameters are for atoms at rest. Velocities are for the γ ray of 23.87 keV. The splitting has the sign of eQVzz, for the excited level's tabulated quadrupole moment Q of −132 mb (Stone, IAEA, INDC(NDS)-0833, 2021).", "The hyperfine field rests on the calculated magnetic order, leaves out its orbital and dipolar parts, and isn't given as a value. At Sb in Pd₂MnSb it was 15% too large (Phys. Rev. C 13, OSTI 7362589).", "The isomer shift is against CaSnO₃ or SnO₂, from the density at the nucleus by a straight line that is fitted to the measured shifts of 27 sites. How well it ranks similar crystals hasn't been tested.", "Spin–orbit coupling is left out, which can move the gradients at and beside Sn and Te. In our tests it moved some heavy elements' by next to nothing, and Bi's in Bi₂Se₃ by over half.", "The gradients are those of the magnetic state, whose order, uneven filling of the orbitals or slight distortion can give a site a gradient or an asymmetry that the structure's symmetry forbids.", "Where the asymmetry is near 1, the signs and Vzz's axis say little.", "The remaining notes are on the crystal's structure and ground state.", "r²SCAN can choose the wrong magnetic order, or give one to a crystal that really has none."], "caution": "The crystal's structure or ground state is in some doubt; see the notes after the results.", "structure": {"cell": {"a": 5.2, "b": 9.409, "c": 9.543, "beta": 91.58}, "sites": [["Ag", "4a", 0, 0, 0], ["Sn", "4e", 0, 0.3049, 0.25], ["Te", "4e", 0, 0.6352, 0.25], ["O", "8f", 0.1466, 0.4796, 0.36], ["O", "8f", 0.1772, 0.2248, 0.8605], ["O", "8f", 0.1978, 0.149, 0.3668]], "relaxed_in": "r²SCAN", "starting_structure": "a calculated one from the Alexandria database"}, "values": {"sites": {"Sn": {"isomer_shift_mm_per_s": 0.18, "quadrupole_splitting_mm_per_s": -0.94, "Vzz_1e21_V_per_m2": 10.2, "asymmetry": 0.85, "Vzz_axis": "at 77° to its shortest bond (to O)", "contact_hyperfine_field_T": null}}}, "ground_state": {"method": "r²SCAN", "program": "dft", "energy_above_hull_meV_per_atom": 40, "magnetic_order": "antiferromagnetic"}, "notes_on_the_results": {"notes": ["At Sn the calculation gives a contact hyperfine field of zero.", "By Löwdin's projections, Sn's valence shell holds 0.83 s and 1.44 p electrons, of which the p orbital along the axis of Vzz holds 0.46 electrons, and the two across it 0.49 each on average. These counts move charge from anions to cations, so they compare only between sites with like neighbours, and to about 0.03 electron. In our tests an imbalance of under 0.2 electron followed the gradient poorly. In a few test crystals an s electron was worth about +3.6 mm/s of shift, and a p electron −0.4.", "The remaining notes are on the crystal's structure and ground state.", "The crystal's relaxation began in space group P-31c with 18 atoms in the primitive cell, and didn't keep that symmetry.", "Against the structure on which the magnetic orders were first compared, the lowest one's relaxation strains the crystal by up to 2.6% and shifts atoms by up to 0.35 Å.", "Without a U, the gap in r²SCAN of a compound with moments on an open d shell can be several times too narrow."]}, "run_times": {"this_property": ["r²SCAN single point with electric field gradients (36 atoms, 384 k-points, spin-polarised): 16 min on 16 vCPUs (AMD EPYC).", "r²SCAN single point (36 atoms, 384 k-points, spin-polarised): 24 min on 16 vCPUs (AMD EPYC).", "Together these used 11 vCPU-hours."]}}